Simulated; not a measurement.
{"formula": "AlGeP", "space_group": "P3m1", "property": "pair of antisites", "of": {"defect": "Al and Ge on each other's sites", "charge": 0}, "method": {"name": "r²SCAN supercell, relaxed in a fixed cell", "program": "dft", "known_error": "It wasn't checked against measurement; in our tests larger cells changed it by up to 0.52 eV, and may change it by more where the two atoms aren't neighbours or leave their sites."}, "notes": ["Two nearby atoms of unlike elements, from among Al and Ge, were exchanged in a supercell of 60 atoms that repeats every 10.4 Å, and all atoms were relaxed in the fixed cell.", "Only the neutral defect was calculated, though in a crystal with a gap a charged one may cost less.", "An element's sites are numbered in the order in which the structure lists them."], "structure": {"cell": {"a": 3.92, "c": 9.641}, "sites": [["Al", "1a", 0, 0, 0], ["Al", "1b", "1/3", "2/3", 0.3268], ["Ge", "1a", 0, 0, 0.7411], ["Ge", "1c", "2/3", "1/3", 0.6521], ["P", "1b", "1/3", "2/3", 0.0816], ["P", "1c", "2/3", "1/3", 0.4067]], "relaxed_in": "r²SCAN", "starting_structure": "a calculated one from the Alexandria database"}, "values": {"energy_to_exchange_two_nearby_atoms_eV": 1.22}, "ground_state": {"method": "r²SCAN", "program": "dft", "energy_above_hull_meV_per_atom": 63, "magnetic_order": "none"}, "notes_on_the_results": {"notes": ["The cheapest pair is Al1–Ge2 (4.05 Å), whose exchange takes 1.22 eV.", "The mean distance to the atoms that were nearest to each site goes from 2.42 to 2.42 Å with Ge on Al1's site (1 Ge and 3 P) and from 2.41 to 2.41 Å with Al on Ge2's site (3 Ge and 1 P).", "The crystal's gap in r²SCAN is 1.00 eV, and the swap leaves no level deep in it, and no free electrons or holes.", "A learned potential (PET-OMat) gave DFT its first guesses, and found no other low minimum by pushing the atoms around this pair, leaving aside any in which it goes back. Also relaxed: Al1–Ge1 (2.50 Å), 0.15 eV higher; Al2–Ge2 (3.87 Å), 0.41 eV higher. A further pair was relaxed only with that potential, which puts Al2–Ge1 (4.59 Å) higher, though it can misrank them.", "The remaining notes are on the crystal's structure and ground state.", "At its size, the gap in r²SCAN is typically 20 to 40% too narrow, by our tests, and can be under half the real one."]}, "run_times": {"this_property": ["The learned potential PET-OMat, relaxations of a supercell with an antisite pair (60 atoms, 4 defect positions): 26 s on 16 vCPUs (AMD EPYC).", "r²SCAN relaxation in a fixed cell, 4 runs (60 atoms, 8 k-points): from 21 s (4 steps) to 26 s (5 steps) on 16 vCPUs (AMD EPYC), summing to 97 s.", "r²SCAN single point, 8 runs (60 atoms): from 28 s to 37 s (both of those: 8 k-points, spin-polarised) on 16 vCPUs (AMD EPYC), summing to 4.1 min.", "r²SCAN single point, 2 runs (6 atoms): 9 s (80 k-points) and 13 s (180 k-points) on 4 vCPUs (AMD EPYC).", "Together these used 1.7 vCPU-hours.", "Its runs, timed or not, include those on the perfect crystal."]}}